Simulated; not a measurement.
{"formula": "Mg5AgGa4", "space_group": "P4/mmm", "property": "Bader charges", "method": {"name": "r²SCAN, with Bader's analysis of the density", "program": "our DFT code", "known_error": "In our tests on over 100 crystals, our DFT code's and VASP's mean charges of an element differed by 0.01 e in the median, and by about 0.3 e at most, in perchlorates, where our DFT code's match a calculation with all the electrons."}, "notes": ["A Bader charge is not an oxidation state: in a salt it's usually smaller, and in an alloy it also counts how the atoms share the space.", "Our own script averages the atoms' charges, and gives any maximum of the density on a bond between two like atoms of a non-metal or metalloid to those atoms.", "Electrons between the atoms, as in an electride, count as an atom's unless the density has a maximum there."], "structure": {"cell": {"a": 3.37, "c": 16.304}, "sites": [["Mg", "1a", 0, 0, 0], ["Mg", "2g", 0, 0, 0.201], ["Mg", "2g", 0, 0, 0.4023], ["Ag", "1d", 0.5, 0.5, 0.5], ["Ga", "2h", 0.5, 0.5, 0.1005], ["Ga", "2h", 0.5, 0.5, 0.3018]], "relaxed_in": "r²SCAN", "starting_structure": "a calculated one from the Alexandria database"}, "values": {"mean_charges_e": {"Mg": 1.55, "Ag": -1.63, "Ga": -1.53}, "mean_basin_volumes_Å3": {"Mg": 6.5, "Ag": 30.5, "Ga": 30.5}}, "ground_state": {"method": "r²SCAN", "program": "our DFT code", "energy_above_hull_meV_per_atom": 49, "magnetic_order": "none"}, "run_times": {"this_property": ["Our DFT code, r²SCAN single point with Bader charges (10 atoms, 484 k-points): 19 s on 4 vCPUs (AMD EPYC)."]}}